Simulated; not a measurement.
{"formula": "Li4Y3SbSe8", "space_group": "R-3m", "property": "Mössbauer parameters", "of": {"nucleus": "121Sb"}, "method": {"name": "r²SCAN", "program": "dft", "known_error": "In our tests its isomer shifts missed 16 measured ones by 0.5 mm/s on average, and its quadrupole couplings missed 83 measured ones of various elements, three of them Sb's, by 10% in the median."}, "notes": ["The parameters are for atoms at rest. Velocities are for the γ ray of 37.13 keV. The coupling is eQVzz, for the ground level's tabulated quadrupole moment Q of −543 mb (Stone, IAEA, INDC(NDS)-0833, 2021).", "The isomer shift is against InSb, from the density at the nucleus by a straight line that is fitted to the measured shifts of 16 sites. In our tests that line put InSb itself at +0.47 mm/s, and not at zero. How well it ranks similar crystals hasn't been tested.", "Spin–orbit coupling is left out, which can move the gradients at and beside Sb. In our tests it moved some heavy elements' by next to nothing, and Bi's in Bi₂Se₃ by over half.", "The remaining notes are on the crystal's structure and ground state.", "The gap in r²SCAN is typically 20 to 30% too narrow, by our tests."], "structure": {"cell": {"a": 8.134, "c": 19.474}, "sites": [["Li", "3a", 0, 0, 0], ["Li", "9e", 0.5, 0, 0], ["Y", "9d", 0.5, 0, 0.5], ["Sb", "3b", 0, 0, 0.5], ["Se", "6c", 0, 0, 0.2504], ["Se", "18h", 0.1666, 0.8334, 0.5842]], "relaxed_in": "r²SCAN", "starting_structure": "a calculated one from the Alexandria database"}, "values": {"sites": {"Sb": {"isomer_shift_mm_per_s": -8.35, "quadrupole_coupling_mm_per_s": 0.83, "Vzz_1e21_V_per_m2": -1.9, "asymmetry": 0, "Vzz_axis": "along c"}}}, "ground_state": {"method": "r²SCAN", "program": "dft", "energy_above_hull_meV_per_atom": 7, "magnetic_order": "none"}, "notes_on_the_results": {"notes": ["By Löwdin's projections, Sb's valence shell holds 1.95 s and 2.31 p electrons, of which the p orbital along the axis of Vzz holds 0.78 electrons, and the two across it 0.76 each on average. These counts move charge from anions to cations, so they compare only between sites with like neighbours, and to about 0.03 electron. In our tests an imbalance of under 0.2 electron followed the gradient poorly. In a few test crystals an s electron was worth about −19 mm/s of shift, and a p electron +1."]}, "run_times": {"this_property": ["r²SCAN single point with electric field gradients (16 atoms, 5×5×5 k-mesh): 28 s on 4 vCPUs (Intel Xeon).", "r²SCAN single point (16 atoms, 5×5×5 k-mesh): 42 s on 4 vCPUs (Intel Xeon).", "Together these used 4.7 vCPU-minutes."]}}